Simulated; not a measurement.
{"series": "cyclo[CCCH2CH2CHCHCH2CH]* → cyclo[CCCH2CH2CCHCH2CH]* + H*, on the clean faces of conductors", "what_changes": "the face", "about": "These values are gathered from the members' own records, and the series may have further members that aren't given here. A pair of members is compared in the methods that have both. The methods disagree on it if two put it in opposite orders, each by more than any stated margin, and it's otherwise too close to tell if one is within that margin. Signs are counted likewise. A percentage is null where the mean size is within the margin. Agreement between methods doesn't show that they're right.", "quantities": [{"quantity": "the reaction's energy, in eV", "methods_and_checks": ["Plane-wave PAW DFT. rev-vdW-DF2 made the structures and vibrations, from starts that learned potentials proposed, and r²SCAN+rVV10, optB88-vdW and RPBE are single points on those structures. optB88-vdW is close kin to rev-vdW-DF2, so their agreement shows little, and RPBE has no dispersion, so it binds large fragments too weakly. A star marks what is adsorbed. Each fragment is alone in its cell on a clean face, where a film that grows is crowded and rough. Energies are electronic, with no zero-point energy unless they say so. Against 9 binding energies of H, O and small molecules on Ru, Rh and Ir, derived from measurements, the mean absolute error was 0.33 eV (29% of the mean size) in rev-vdW-DF2, 0.49 (43%) in r²SCAN+rVV10, 0.33 (29%) in optB88-vdW and 0.29 (25%) in RPBE. In rev-vdW-DF2, all of them were too strong. RPBE's error is mostly that of NH₃ and two alkanes, which it binds too weakly or not at all. In rev-vdW-DF2, 7 differences between them of over 0.2 eV (0.61 on average) were 25% off, and 100% had the right sign. So rev-vdW-DF2 missed our pass mark (0.2 eV and 25%, with differences under 50% off and 85% right in sign). Trends between faces are barely tested. No measured case had a halogen, a precursor or a large ligand, or was on Mo or a compound."], "members": [{"member": "Rh(211)", "rev-vdW-DF2": 0.33, "r²SCAN+rVV10": 0.29, "optB88-vdW": 0.39, "RPBE": 0.49}, {"member": "Ru(0001)", "rev-vdW-DF2": -0.15, "r²SCAN+rVV10": -0.15, "optB88-vdW": -0.11, "RPBE": -0.08}], "agreement": {"margin": 0.05, "all methods but RPBE": {"on_each_member's_sign": {"agree": 2, "disagree": 0}, "on_each_pair's_order": {"agree": 1, "disagree": 0}}, "all methods": {"on_each_member's_sign": {"agree": 2, "disagree": 0}, "on_each_pair's_order": {"agree": 1, "disagree": 0}}, "r²SCAN+rVV10 against rev-vdW-DF2": {"on_each_member's_sign": {"agree": 2, "disagree": 0}, "on_each_pair's_order": {"agree": 1, "disagree": 0}, "mean_difference": -0.02, "mean_absolute_difference_as_percent_of_the_mean_size": 8.3, "mean_absolute_difference_in_changes_between_members_as_percent_of_their_mean_size": 8.3}, "optB88-vdW against rev-vdW-DF2": {"on_each_member's_sign": {"agree": 2, "disagree": 0}, "on_each_pair's_order": {"agree": 1, "disagree": 0}, "mean_difference": 0.05, "mean_absolute_difference_as_percent_of_the_mean_size": 20.8, "mean_absolute_difference_in_changes_between_members_as_percent_of_their_mean_size": 4.2}, "RPBE against rev-vdW-DF2": {"on_each_member's_sign": {"agree": 2, "disagree": 0}, "on_each_pair's_order": {"agree": 1, "disagree": 0}, "mean_difference": 0.115, "mean_absolute_difference_as_percent_of_the_mean_size": 47.9, "mean_absolute_difference_in_changes_between_members_as_percent_of_their_mean_size": 18.7}}}, {"quantity": "the barrier, as the rise from the reactants to the highest of them, the top and the products, in eV", "methods_and_checks": ["Plane-wave PAW DFT. rev-vdW-DF2 made the structures and vibrations, from starts that learned potentials proposed, and r²SCAN+rVV10, optB88-vdW and RPBE are single points on those structures. optB88-vdW is close kin to rev-vdW-DF2, so their agreement shows little, and RPBE has no dispersion, so it binds large fragments too weakly. A star marks what is adsorbed. Each fragment is alone in its cell on a clean face, where a film that grows is crowded and rough. Energies are electronic, with no zero-point energy unless they say so. Against 15 barriers of small molecules on Ru, Rh, Ir and NiAl, derived from measurements (three are those of functionals that match molecular beams, one of them RPBE), the mean absolute error was 0.41 eV (46% of the mean size) in rev-vdW-DF2, 0.50 (55%) in r²SCAN+rVV10, 0.35 (39%) in optB88-vdW and 0.16 (18%) in RPBE. On average rev-vdW-DF2 put the 7 from the gas 0.56 eV (77%) too low, the 5 splittings on the surface 0.29 eV (31%) too low and the 3 recombinations 0.28 eV (22%) too high. In rev-vdW-DF2, 29 differences between them of over 0.2 eV (0.87 on average) were 58% off, and 86% had the right sign. So rev-vdW-DF2 missed our pass mark (0.2 eV and 25%, with differences under 50% off and 85% right in sign). RPBE met it. Trends between faces are barely tested. No measured case had a halogen, a precursor or a large ligand, or was on Mo or a silicide."], "members": [{"member": "Rh(211)", "rev-vdW-DF2": 0.77, "r²SCAN+rVV10": 0.78, "optB88-vdW": 0.84, "RPBE": 0.94}, {"member": "Ru(0001)", "rev-vdW-DF2": 0.31, "r²SCAN+rVV10": 0.32, "optB88-vdW": 0.34, "RPBE": 0.37}], "agreement": {"margin": 0.05, "all methods but RPBE": {"on_each_member's_sign": {"agree": 2, "disagree": 0}, "on_each_pair's_order": {"agree": 1, "disagree": 0}}, "all methods": {"on_each_member's_sign": {"agree": 2, "disagree": 0}, "on_each_pair's_order": {"agree": 1, "disagree": 0}}, "r²SCAN+rVV10 against rev-vdW-DF2": {"on_each_member's_sign": {"agree": 2, "disagree": 0}, "on_each_pair's_order": {"agree": 1, "disagree": 0}, "mean_difference": 0.01, "mean_absolute_difference_as_percent_of_the_mean_size": 1.9, "mean_absolute_difference_in_changes_between_members_as_percent_of_their_mean_size": 0.0}, "optB88-vdW against rev-vdW-DF2": {"on_each_member's_sign": {"agree": 2, "disagree": 0}, "on_each_pair's_order": {"agree": 1, "disagree": 0}, "mean_difference": 0.05, "mean_absolute_difference_as_percent_of_the_mean_size": 9.3, "mean_absolute_difference_in_changes_between_members_as_percent_of_their_mean_size": 8.7}, "RPBE against rev-vdW-DF2": {"on_each_member's_sign": {"agree": 2, "disagree": 0}, "on_each_pair's_order": {"agree": 1, "disagree": 0}, "mean_difference": 0.115, "mean_absolute_difference_as_percent_of_the_mean_size": 21.3, "mean_absolute_difference_in_changes_between_members_as_percent_of_their_mean_size": 23.9}}}]}